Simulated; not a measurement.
{"formula": "Sr5Cd4In", "space_group": "P4/mmm", "property": "plasma frequency and Fermi velocity", "method": {"name": "r²SCAN", "program": "The DFT code and BoltzTraP2 26.3.1", "known_error": "In our tests on 28 metals, its plasma frequencies missed the measured ones by 13% in the median and were mostly too high, most of all in the magnets Fe and FeSn, at 1.7 and 2.6 times the measured."}, "notes": ["BoltzTraP2 interpolated the bands from 180 irreducible k-points. The sums over the Fermi surface are at 300 K, without spin–orbit coupling. The plasma frequency is Drude's, unscreened. All electrons are taken to have one mean free path λ, which isn't calculated. Correlations that make electrons heavier are left out."], "structure": {"cell": {"a": 4.036, "c": 20.304}, "sites": [["Sr", "1a", 0, 0, 0], ["Sr", "2g", 0, 0, 0.2], ["Sr", "2g", 0, 0, 0.3995], ["Cd", "2h", 0.5, 0.5, 0.0989], ["Cd", "2h", 0.5, 0.5, 0.3002], ["In", "1d", 0.5, 0.5, 0.5]], "relaxed_in": "r²SCAN", "starting_structure": "a calculated one, made by putting other elements into a structure from the Materials Project or the Crystallography Open Database and relaxing it with the learned potential PET-OMat"}, "values": {"plasma_frequency_eV": 4.49, "rms_fermi_velocity_1e5_m_per_s": 6.18, "resistivity_times_mean_free_path_1e-16_ohm_m2": 16.7, "lowest_plasma_frequency_eV": 4.17, "highest_plasma_frequency_eV": 4.64, "resistivity_times_mean_free_path_along_best_axis_1e-16_ohm_m2": 15.0, "resistivity_times_mean_free_path_along_worst_axis_1e-16_ohm_m2": 21.4}, "ground_state": {"method": "r²SCAN", "program": "dft", "energy_above_hull_meV_per_atom": 5, "magnetic_order": "none"}, "notes_on_the_results": {"notes": ["The plasma frequency is 4.64 eV in the ab plane and 4.17 along c, with a root mean square of 4.49. On their own k-mesh, these sums have 0.67 states per eV and atom at the Fermi level.", "The resistivity times λ is 15.0 × 10⁻¹⁶ Ω m² in the ab plane and 21.4 along c, with a harmonic mean of 16.7."]}, "run_times": {"this_property": ["r²SCAN single point with band energies (10 atoms, 128 k-points, bands at 40 k-points): 44 s on 4 vCPUs (Intel Xeon).", "r²SCAN single point with band energies, 4 runs (10 atoms, 128 k-points): from 13 s (bands at 84 k-points) to 41 s (bands at 320 k-points) on 16 vCPUs (Intel Xeon), summing to 97 s.", "BoltzTraP2, band interpolation and Boltzmann transport, 3 runs (10 atoms, 11 bands): from 12 s (40 irreducible k-points) to 20 s (180 irreducible k-points) on 4 vCPUs (AMD EPYC), summing to 50 s.", "Together these used 32 vCPU-minutes."]}}